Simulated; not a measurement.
{"formula": "LaNiBN", "space_group": "P4/nmm", "property": "dilute substitutional solute", "of": {"solute": "O", "on_the_site_of": "N"}, "method": {"name": "r²SCAN supercell, relaxed in a fixed cell and corrected for its strain", "program": "dft", "known_error": "In pure non-magnetic metals, plain r²SCAN missed 22 measured heats of solution by 0.13 eV on average and up to 0.5, 32 changes of volume by 0.6 Å³ and up to 3.8, with transition metals' the worst, and 18 bindings with a vacancy by 0.07 eV and up to 0.2, and all three heats at saturation were 0.3 to 0.7 eV too high; no compound was checked."}, "notes": ["One atom of O took the place of one of N in a supercell of 64 atoms that repeats every 10.5 Å, and the atoms were relaxed in the fixed cell."], "values": {"replaces": "N", "heat_of_solution_from_its_element_eV": -4.77, "chemical_potential_of_the_replaced_atom_for_that_heat_from_its_element_eV": -2.54, "heat_of_solution_at_saturation_eV": 0.88, "change_of_volume_Å3_per_solute_atom": -0.8}, "structure": {"origin_choice": 2, "cell": {"a": 3.736, "c": 7.437}, "sites": [["La", "2c", 0.25, 0.25, 0.3231], ["Ni", "2a", 0.75, 0.25, 0], ["B", "2c", 0.25, 0.25, 0.8589], ["N", "2c", 0.25, 0.25, 0.6645]], "relaxed_in": "r²SCAN", "starting_structure": "a calculated one from the Materials Project"}, "ground_state": {"method": "r²SCAN", "program": "dft", "energy_above_hull_meV_per_atom": 4, "magnetic_order": "none"}, "notes_on_the_results": {"notes": ["Its heat of solution on N is −4.77 eV, counted from O₂ molecules, so dissolving it gives off heat. That is for the growth of the host that favours the solute most, with a chemical potential, counted from the element at 0 K, of −2.54 eV for N, in equilibrium with solid La₃B₂N₄ from the Materials Project, solid LaNi₃B from the Materials Project, solid La₂NiB₁₀ (structure by analogy) and solid LaNi₁₂B₆ from the Materials Project. At saturation the heat on N is 0.88 eV, with chemical potentials, counted from the elements at 0 K, of −5.65 eV for O and −2.54 eV for N, in equilibrium with solid La₃B₂N₄ from the Materials Project, solid LaNi₃B from the Materials Project, solid La₂NiB₁₀ (structure by analogy), solid LaNi₁₂B₆ from the Materials Project and solid La₆BO₆N₃ from the Materials Project. That heat depends on how stable solid La₂NiB₁₀ really is, for which only a predicted structure was used. The higher the heat at saturation, the less dissolves there. The other elements' sites weren't calculated, and may be cheaper.", "Relaxing moves the nearest atom, B, by 0.06 Å inwards. The O ends 0.09 Å off the site, and as nearest neighbours has 1 B at 1.48 Å. By the cell's stress and the host's bulk modulus, each atom of O would shrink the crystal by 0.8 Å³, or 6% of a mean atom's volume. This state has no moments, and no run started with one on the solute.", "No site between the atoms was calculated. The cell was relaxed again after the O had been pushed 0.3 Å off its place, so that no symmetry could hold it. That gained no more than 0.02 eV. A lower form may still have been missed. Zero-point motion and the entropy of vibrations are left out."]}, "run_times": {"this_property": ["Choice of a supercell: 3 s on 16 vCPUs (AMD EPYC).", "r²SCAN single point, 3 runs (8 atoms, 1,536 k-points): 18 to 19 s each on 4 vCPUs, summing to 55 s.", "r²SCAN single point, 2 runs (64 atoms): 41 s (3×3×3 k-mesh, spin-polarised) and 85 s (192 k-points) on 16 vCPUs (AMD EPYC).", "r²SCAN relaxation in a fixed cell, 3 runs (64 atoms, 3×3×3 k-mesh): from 41 s (6 steps) to 68 s (7 steps) on 16 vCPUs (AMD EPYC), summing to 2.6 min.", "Together these used 80 vCPU-minutes.", "Its runs, timed or not, include those on the perfect crystal, but not any shared ones behind its elements' energies and its competing phases."]}}